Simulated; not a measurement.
{"formula": "B4C", "space_group": "Cm", "property": "the elastic constants, and the bulk, shear and Young's moduli, in a hybrid", "method": {"name": "small strains in a hybrid, starting from the crystal as relaxed in HSEsol", "program": "dft", "run_in": "HSEsol", "as_run": ["The DFT code strained the relaxed crystal in HSEsol. Its stresses are corrected for a coarse k-mesh by runs of r²SCAN."], "by_quantity": ["elastic constant C₁₁, elastic constant C₁₂, elastic constant C₁₃, elastic constant C₃₃, elastic constant C₄₄, elastic constant C₆₆: HSEsol; in the model cell's axes, which needn't be the real crystal's"], "in_general": "The crystal is strained slightly along each independent direction, in the hybrid that relaxed it and its own magnetic order. Each cell's atoms are relaxed on a coarse k-mesh, and r²SCAN's change of stress on a fine one corrects for that, except in a magnetic or correlated insulator, or where a strain nearly closes r²SCAN's gap. The moduli are Hill's means at 0 K. The DFT code relaxes the crystal and each strained cell's atoms, and gives the stresses. Our own scripts combine them and fit the constants.", "caveats": ["Real boron carbide has mostly B₁₁C icosahedra and C–B–C chains, and is rhombohedral because the C takes different places in different icosahedra. In this ordered monoclinic model it always takes the same."]}, "notes": ["The DFT code strained the relaxed crystal in HSEsol. Its stresses are corrected for a coarse k-mesh by runs of r²SCAN."], "structure": {"cell": {"a": 8.707, "b": 5.563, "c": 5.012, "beta": 118.77}, "sites": [["B", "2a", 0, 0, 0], ["B", "2a", 0.185, 0, 0.6578], ["B", "2a", 0.383, 0, 0.6314], ["B", "2a", 0.6937, 0, 0.8079], ["B", "4b", 0.0246, 0.1624, 0.3245], ["B", "4b", 0.1325, 0.2566, 0.1182], ["B", "4b", 0.2506, 0.2543, 0.5143], ["B", "4b", 0.356, 0.1608, 0.3035], ["C", "2a", 0.1962, 0, 0.9954], ["C", "2a", 0.5721, 0, 0.9235], ["C", "2a", 0.8181, 0, 0.7004]], "relaxed_in": "HSEsol", "starting_structure": "a calculated one from the Materials Project"}, "values": {"bulk_modulus_in_GPa": 256, "shear_modulus_in_GPa": 214, "Young's_modulus_in_GPa": 502}, "notes_on_the_results": {"notes": ["Elastic constants in GPa (atoms relaxed under strains of about 1%, x along a and y in the plane of a and b): C₁₁ = 531, C₁₂ = 108, C₁₃ = 99.2, C₂₂ = 581, C₂₃ = 97.2, C₃₃ = 594, C₄₄ = 216, C₅₅ = 207, C₆₆ = 201, C₁₅ = −34.5, C₂₅ = 55.5, C₃₅ = 36.0, C₄₆ = 37.5.", "A polycrystal, by Hill's mean: bulk modulus 256 GPa, shear modulus 214 GPa, Young's modulus 502 GPa, Poisson's ratio 0.17.", "Held at the hybrid's lattice and not its own, and with its atoms relaxed, r²SCAN gives a bulk modulus of 261 GPa and a shear modulus of 216 GPa."]}, "run_times": {"this_calculation": ["r²SCAN relaxation in a fixed cell for the elastic constants, 9 runs (15 atoms, 180 k-points): from 7 s (4 steps) to 23 s (6 steps) on 16 vCPUs (AMD EPYC), summing to 2.2 min.", "HSEsol relaxation in a fixed cell for the elastic constants, 8 runs (15 atoms, 3×3×3 k-mesh): from 22 s (3 steps) to 61 s (4 steps) on 16 vCPUs, summing to 5.5 min.", "r²SCAN single point for the elastic constants, 16 runs (15 atoms): from 3 s (3×3×3 k-mesh) to 13 s (180 k-points) on 4 vCPUs (AMD EPYC), summing to 1.7 min.", "Together these used 2.2 vCPU-hours."]}}